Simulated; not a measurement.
{"formula": "Li2In2SiSe6", "space_group": "Cc", "property": "point defect", "of": {"defect": "Sm on In's site", "site": ["In", "4a", 0.3441, 0.0674, 0.0095]}, "method": {"name": "HSE06 supercell at one k-point, with the atoms held where r²SCAN+rVV10 left them after a search in PBEsol, and corrected for its size, with the 4f electrons of Sm held in the core, as many as Sm³⁺ has", "program": "VASP 6.6.1, with our DFT code for the band gap and the permittivities, and pydefect 0.10.1 for the correction", "known_error": "This sort of defect wasn't checked systematically, but donors' levels deeper than 0.1 eV were 0.3 eV from measured ones on average, and anion vacancies' 0.5 eV; any level at which the 4f shell of Sm gains or loses an electron is missing, and so is any charge that needs one; it binds localised holes less deeply than our study in r²SCAN, by up to 2 eV in the widest gaps."}, "notes": ["Charges from +2 to −2 were calculated, in a supercell of 66 atoms whose images lie 12.6 Å apart. There, at one mean-value k-point, away from Γ, VASP relaxed 19 defect structures with PBEsol, and then, with r²SCAN+rVV10, the best at each charge that the defect held. A relaxation stops, often at its first step in the second functional, once it is predicted to gain under 4 meV more in the first or 8 meV in the second, and that gain is counted. One that runs out of steps may have up to 50 meV left. The size correction (after Kumagai and Oba) uses a static permittivity of 8.8 to 10.7 by axis. Of two sites it is on the one that is lowest at a charge of 0, by 0.09 eV in PBEsol. Its other charges were started only there, and on another site its levels may differ.", "The 4f electrons of Sm are held in the core, so any band edge, level or trapping that they would bring is left out.", "An electron that might trap itself beside it wasn't sought. Only the nearest neighbours are listed, so longer bonds may be left out.", "The remaining notes are on the crystal's structure and ground state.", "The gap in r²SCAN+rVV10 is typically 20 to 30% too narrow, by our tests."], "caution": "Some of these results are doubtful; see the notes after them.", "structure": {"cell": {"a": 12.67, "b": 7.368, "c": 12.614, "beta": 109.92}, "sites": [["Li", "4a", 0, 0.1016, 0], ["Li", "4a", 0.2102, 0.3007, 0.6654], ["In", "4a", 0.0222, 0.4035, 0.3127], ["In", "4a", 0.3441, 0.0674, 0.0095], ["Si", "4a", 0.2749, 0.2328, 0.2516], ["Se", "4a", 0.0178, 0.2544, 0.4978], ["Se", "4a", 0.1979, 0.2638, 0.0627], ["Se", "4a", 0.2044, 0.0191, 0.8029], ["Se", "4a", 0.2305, 0.4795, 0.335], ["Se", "4a", 0.3959, 0.2364, 0.6222], ["Se", "4a", 0.4635, 0.2485, 0.3021]], "relaxed_in": "r²SCAN+rVV10", "starting_structure": "a measured one from the Crystallography Open Database"}, "values": {"host_band_gap_eV": 2.46, "stable_charges": [1, 0], "transition_levels": [{"charges": "+1/0", "above_valence_band_eV": 0.01, "below_conduction_band_eV": 2.45}]}, "ground_state": {"method": "r²SCAN+rVV10", "program": "our DFT code", "energy_above_hull_meV_per_atom": 0, "magnetic_order": "none"}, "notes_on_the_results": {"notes": ["VASP then ran HSE06 on two of the defect's structures and on the perfect cell, with the atoms held. Those are the states that were stable in r²SCAN or might become so, and the hybrid hasn't tested any other charge. The valence-band top is the perfect cell's highest level, moved by r²SCAN's step from its k-point to the true top, and the gap of 2.5 eV is HSE06's by our DFT code.", "As the Fermi level rises through the gap, the defect's charge goes from +1 to 0. (+1/0) lies 0.01 eV above the valence-band top and 2.45 eV below the conduction-band bottom. No negative state was found to be stable in the gap.", "Counting from the valence-band top, the study from r²SCAN+rVV10's energies, in the same gap, has (+1/0) at 0.25 eV. That study's energy at a charge of +1 isn't plain r²SCAN's, whose self-interaction tends to spread a carrier. The trapped hole's energy is taken from its orbital, as calculated in the same structure without that carrier.", "At a charge of 0, it has 6 Se at 2.83 to 3.34 Å, where In had 4 Se at 2.62 Å, and lies 0.3 Å off the site. At a charge of +1, with one unpaired electron and 83% of the atoms' spin on two Se, it has 6 Se at 2.84 to 3.18 Å, where In had 4 Se at 2.62 Å, and lies 0.4 Å off the site, and one Se atom has moved 0.9 Å towards the defect's site.", "The level (+1/0) lies so near the valence-band top that the charge +1 may not be stable. HSE06 often makes so wide a gap too narrow, by a few tenths of an eV or, in the widest, by over 2 eV, so levels may lie further from one edge or both than is given, and one just inside the true gap may be missed."]}, "run_times": {"this_property": ["Our DFT code, r²SCAN single point (22 atoms, 24 k-points): 23 s on 4 vCPUs (AMD EPYC).", "Our DFT code, r²SCAN single point (22 atoms, 75 k-points): 15 s on 16 vCPUs (AMD EPYC).", "Our DFT code, r²SCAN single point with band energies (22 atoms, 24 k-points, bands at 54 k-points): 36 s on 16 vCPUs (Intel Xeon).", "Our DFT code, r²SCAN single point with band energies (22 atoms, 24 k-points, bands at 5 k-points): 22 s on 4 vCPUs (AMD EPYC).", "Our DFT code, HSE06 single point (22 atoms, 24 k-points): 2.8 min on 32 vCPUs (Intel Xeon).", "Our DFT code, r²SCAN single point with band energies (22 atoms, 32 k-points, bands at 4 k-points): 57 s on 4 vCPUs (Intel Xeon).", "Our DFT code, r²SCAN DFPT Γ-point phonons, permittivity and Born charges with their ground state (22 atoms, 30 k-points, further k-points of its own for the field's response): 7.0 min on 16 vCPUs (Intel Xeon).", "pydefect, finite-size charge corrections, 24 runs: 2 to 4 s each on 4 vCPUs, summing to 60 s.", "Its runs, timed or not, include those on the perfect crystal, and the semilocal search for the defect's structures."]}}